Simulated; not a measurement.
{"formula": "CoCr2O4", "space_group": "Fd-3m", "property": "the electronic and static permittivities, Born charges and optical vibrations at Γ", "method": {"name": "the dielectric response, starting from the crystal as relaxed in r²SCAN+D4", "program": "our DFT code", "run_in": "PBEsol+U", "as_run": ["Perturbation theory here doesn't take r²SCAN+D4 with spin, so the crystal was relaxed again in PBEsol+U, with a U of 3.32 eV on Co and 2.8 eV on Cr. Its cell is then 1.1% larger, and its gap on the k-mesh is 2.21 eV."], "in_general": "Perturbation theory gives the electronic permittivity and Born charges, without dispersion corrections. Where it can't take the ground state's functional, the crystal is relaxed in another. Harmonic vibrations give the ions' part. Against measurements, r²SCAN's electronic permittivity was typically 5% off (HSE06's 2%), at worst 31% high or 66% low, and the top frequency 3%. Across 120 crystals, r²SCAN's static permittivity was typically 4% off below 20, and 21% above. Our DFT code gives the electrons' response and force constants. A repeat uses VASP. Our own scripts take slopes where VASP gives only forces or Berry phases, impose symmetry and sum rules, find the modes, and apply Gonze and Lee's formulas.", "caveats": ["In our tests on other crystals, without a U, PBEsol's electronic permittivity was typically 10% above measurement, and more at narrow gaps."]}, "notes": ["Our DFT code calculated the response to a field and the vibrations at Γ by perturbation theory in PBEsol+U, for the relaxed crystal, in its magnetic order."], "values": {"electronic_permittivity": 6.08, "static_permittivity": 11.2, "refractive_index": 2.466, "birefringence": 0, "lowest_optical_vibration_at_Γ_in_cm⁻¹": 192, "highest_vibration_at_Γ_without_the_longitudinal_shift_in_cm⁻¹": 664, "highest_vibration_at_Γ_with_the_longitudinal_shift_in_cm⁻¹": 672}, "structure": {"origin_choice": 2, "cell": {"a": 8.292}, "sites": [["Co", "8a", 0.125, 0.125, 0.125], ["Cr", "16d", 0.5, 0.5, 0.5], ["O", "32e", 0.2613, 0.2613, 0.2613]], "relaxed_in": "r²SCAN+D4", "starting_structure": "a measured one from the Crystallography Open Database"}, "notes_on_the_results": {"notes": ["Perturbation theory here doesn't take r²SCAN+D4 with spin, so the crystal was relaxed again in PBEsol+U, with a U of 3.32 eV on Co and 2.8 eV on Cr. Its cell is then 1.1% larger, and its gap on the k-mesh is 2.21 eV. In our tests on other crystals, without a U, PBEsol's electronic permittivity was typically 10% above measurement, and more at narrow gaps.", "Electronic permittivity ε∞, with the ions held: 6.08. Well below the gap and above the vibrations, the mean gives a refractive index of 2.466.", "Born charges in e, as means over directions: Co +2.41, Cr +3.10 (principal values +2.61, +2.61 and +4.08), O −2.15.", "Static permittivity, with the ions free and the cell held: 11.2. Of the 5.14 that the ions add to the mean, 3.53 comes from the vibration at 481 cm⁻¹ (kinetic energy 66% O and 34% Cr), 0.73 from that at 583 cm⁻¹ (80% O and 19% Cr) and 0.67 from that at 208 cm⁻¹ (60% Co, 27% Cr and 13% O). The polar vibrations' mean frequency, weighted by what each adds and taken over inverse squares, is 387 cm⁻¹.", "Optical vibrations at Γ, without the longitudinal shift, in cm⁻¹: 192 (×3), 196 (×3), 208* (×3), 323 (×2), 387* (×3), 426 (×3), 450 (×2), 452 (×3), 477 (×2), 481* (×3), 494, 499 (×3), 582 (×3), 583* (×3), 635, 664. Those marked * are infrared-active. The lowest one's kinetic energy is 94% Co, and the highest one's 100% O. With the field that a long polar wave brings, the highest frequency in any direction is 672 cm⁻¹, and that vibration's kinetic energy is 73% O and 24% Cr."]}, "run_times": {"this_calculation": ["Our DFT code, PBEsol+U single point, 5 runs (14 atoms, spin-polarised): from 4 s (4×4×4 k-mesh, light settings) to 23 s (7×7×7 k-mesh) on 4 vCPUs, summing to 59 s.", "Our DFT code, PBEsol+U search for the lowest filling of the orbitals, 2 runs (14 atoms, 16 k-points, spin-polarised, light settings): 3 to 13 s each on 4 vCPUs (AMD EPYC).", "Our DFT code, PBEsol+U relaxation (14 atoms, 4×4×4 k-mesh, spin-polarised, 4 steps): 37 s on 4 vCPUs (AMD EPYC).", "Our DFT code, PBEsol+U single point with band energies, 4 runs (14 atoms, 7×7×7 k-mesh, spin-polarised): from 13 s (bands at 15 k-points) to 18 s (bands at 34 k-points) on 4 vCPUs (AMD EPYC), summing to 62 s.", "Our DFT code, PBEsol+U DFPT Γ-point phonons, permittivity and Born charges with their ground state (14 atoms, 5×5×5 k-mesh, spin-polarised): 1.8 min on 16 vCPUs (AMD EPYC).", "Together these used 40 vCPU-minutes."]}}